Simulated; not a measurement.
{"material": "amorphous Ho₂Si₂O₇ on Si", "family": "amorphous insulators on silicon, germanium and other cubic channels", "design": {"channel": "Si", "host": "Si", "guest": "Ho", "share": 0.5, "nitrogen": 0}, "what": "one cell of amorphous Ho₂Si₂O₇", "formula": "Ho20O70Si20", "method": "Quenched from the melt with the learned potential PET-MAD, which also gave the vibrations, and relaxed with its cell in r²SCAN (our DFT code). The gap with vibrations is from one snapshot, so its difference from the gap at rest is noisy. A gap is at Γ. It passes over one filled level for every 20 anions, and up to as many empty ones that are spread over fewer than ten atoms. The optical permittivity is from r²SCAN in VASP.", "check_against_measurements": {"summary": "This method failed its check, against internal photoemission from one group on 12 channels and photoemission from seven groups on silicon. Between channels, a change in the insulator's conduction edge over the channel's valence edge was 0.68 eV off (root mean square), where 0.5 was allowed and predicting no change gives 0.70. A change of insulator was 0.69 eV off for electrons, against 0.64, and 0.87 for holes, against 0.92. Without silica, both were about twice as far off as predicting no change. Against internal photoemission, the conduction edges of insulators other than silica lay 0.5 eV too low on silicon, on average, and 0.5 eV too high on germanium. Barriers for holes were 0.7 eV too high on average, and Al₂O₃'s and HfO₂'s on silicon 0.9 to 2.3 eV too high. Nine of the alloy channels weren't compared, SiGe among them. The channel's gap, which the barrier for electrons subtracts, is unchecked, as are the density, the permittivity and the bonds.", "properties": {}}, "known_limit": "Where our DFT code holds a lanthanide's 4f shell in the core, it uses pslibrary's PAW files with an added f projector. That projector was set by agreement with VASP, so a repeat in VASP isn't wholly independent.", "caveats": ["The learned potential treated Ho as Y. DFT has Ho with its 4f shell in the core, so the edges leave out any 4f levels.", "By our own rule, a cell is partly crystallised if its cations' strongest Bragg peak is over half a perfect crystal's. Glassy ones have 0.15 to 0.4 of it, and some lie between.", "The hybrid's gaps of these glasses can miss those of real films by about 2 eV either way. Silica's is 9.9 eV against a measured 8.9 (Afanas'ev and Stesmans, 2000)."], "quench_ps": 13.8, "partly_crystallised": false, "density_g_cm3": 5.39, "optical_permittivity_zz": 2.945, "gap_ev": {"r2scan": 4.959, "hse06": 5.999, "dielectric_dependent_pbe0": 7.593, "dielectric_dependent_pbe0_with_vibrations": 7.341}, "cations": {"Ho": {"anions_around": 6.25, "median_bond_angstrom": 2.28}, "Si": {"anions_around": 4.0, "median_bond_angstrom": 1.626}}, "largest_force_left_ev_angstrom": 0.046, "structure_from_learned_potential": {"lattice_angstrom": [[11.651, 0.0, 0.0], [0.0, 11.651, 0.0], [0.0, 0.0, 11.651]], "sites_fractional": [["Si", 0.6726, 0.6734, 0.3925], ["O", 0.5543, 0.9134, 0.3072], ["O", 0.0751, 0.4972, 0.3004], ["Si", 0.4038, 0.0033, 0.5447], ["Ho", 0.1013, 0.5719, 0.0353], ["Si", 0.0476, 0.9148, 0.6974], ["O", 0.1464, 0.5936, 0.8511], ["Ho", 0.2217, 0.7398, 0.7568], ["Ho", 0.9454, 0.7045, 0.2733], ["O", 0.3598, 0.3428, 0.415], ["Ho", 0.8383, 0.7183, 0.6309], ["O", 0.2169, 0.2745, 0.2501], ["O", 0.523, 0.4763, 0.7372], ["Ho", 0.89, 0.812, 0.9559], ["Ho", 0.2222, 0.1616, 0.6591], ["Ho", 0.6922, 0.3831, 0.6807], ["O", 0.7384, 0.1091, 0.4695], ["O", 0.7493, 0.1968, 0.0002], ["Ho", 0.0426, 0.5293, 0.5112], ["O", 0.6907, 0.5317, 0.403], ["O", 0.0807, 0.051, 0.7126], ["O", 0.1302, 0.0348, 0.0619], ["O", 0.3403, 0.6048, 0.6884], ["Si", 0.3383, 0.4434, 0.5108], ["O", 0.9604, 0.1834, 0.0582], ["O", 0.8633, 0.5016, 0.2596], ["Ho", 0.9025, 0.2132, 0.4612], ["O", 0.2596, 0.4541, 0.0654], ["O", 0.3482, 0.7907, 0.3065], ["O", 0.3258, 0.431, 0.85], ["O", 0.1238, 0.799, 0.3071], ["O", 0.7909, 0.0722, 0.1728], ["O", 0.5564, 0.7305, 0.7313], ["O", 0.6452, 0.6071, 0.0643], ["Si", 0.2522, 0.9875, 0.1074], ["Si", 0.7973, 0.4453, 0.3691], ["O", 0.8009, 0.7319, 0.8215], ["O", 0.4844, 0.4682, 0.9976], ["O", 0.0666, 0.2523, 0.5984], ["O", 0.2886, 0.07, 0.4983], ["Ho", 0.0438, 0.9092, 0.4417], ["O", 0.8881, 0.42, 0.4695], ["O", 0.3286, 0.3835, 0.6386], ["O", 0.2284, 0.5131, 0.4665], ["Si", 0.2335, 0.7677, 0.2278], ["Si", 0.9799, 0.4201, 0.2348], ["O", 0.5345, 0.693, 0.3656], ["O", 0.3699, 0.2696, 0.0083], ["Si", 0.4844, 0.7986, 0.2832], ["O", 0.6779, 0.3962, 0.1053], ["Ho", 0.739, 0.9171, 0.2672], ["O", 0.6021, 0.2842, 0.5332], ["O", 0.7289, 0.4182, 0.8565], ["Ho", 0.861, 0.3586, 0.9639], ["O", 0.8829, 0.0026, 0.9623], ["O", 0.0256, 0.0885, 0.392], ["Si", 0.6157, 0.7454, 0.0668], ["O", 0.2218, 0.6377, 0.1831], ["O", 0.4768, 0.1468, 0.8627], ["O", 0.9819, 0.7084, 0.0838], ["O", 0.402, 0.0535, 0.6794], ["O", 0.7324, 0.3273, 0.3359], ["O", 0.5597, 0.944, 0.8079], ["Ho", 0.0806, 0.153, 0.2195], ["O", 0.6183, 0.1188, 0.6769], ["O", 0.0147, 0.6438, 0.6844], ["O", 0.0297, 0.4364, 0.7003], ["O", 0.3671, 0.8199, 0.8305], ["O", 0.257, 0.0386, 0.2362], ["Ho", 0.3532, 0.1664, 0.3297], ["Si", 0.8432, 0.1059, 0.0461], ["Si", 0.5036, 0.8173, 0.826], ["Si", 0.0279, 0.5501, 0.787], ["O", 0.9964, 0.4238, 0.0984], ["O", 0.9365, 0.8954, 0.616], ["Ho", 0.667, 0.5981, 0.8341], ["Si", 0.357, 0.1517, 0.9363], ["O", 0.748, 0.7212, 0.2902], ["Ho", 0.4853, 0.6962, 0.5669], ["O", 0.2446, 0.153, 0.8526], ["Ho", 0.6707, 0.2292, 0.1786], ["O", 0.9617, 0.2927, 0.2858], ["O", 0.7266, 0.8264, 0.085], ["O", 0.9069, 0.8805, 0.3242], ["Ho", 0.2636, 0.4573, 0.2595], ["Si", 0.5743, 0.4882, 0.1038], ["O", 0.7457, 0.5564, 0.6662], ["Ho", 0.0538, 0.0887, 0.9024], ["O", 0.5075, 0.0791, 0.4834], ["O", 0.6807, 0.7327, 0.5159], ["O", 0.8542, 0.2799, 0.6482], ["O", 0.3523, 0.0426, 0.0247], ["O", 0.5653, 0.7605, 0.9382], ["O", 0.9876, 0.259, 0.8315], ["O", 0.4962, 0.4856, 0.2194], ["Si", 0.3857, 0.4788, 0.7341], ["O", 0.9495, 0.5233, 0.8964], ["O", 0.5082, 0.7617, 0.1511], ["O", 0.1529, 0.857, 0.6239], ["Si", 0.3591, 0.407, 0.9829], ["Si", 0.6229, 0.1459, 0.5354], ["Ho", 0.5463, 0.3885, 0.3779], ["O", 0.949, 0.6747, 0.4623], ["O", 0.2513, 0.8487, 0.1126], ["O", 0.4565, 0.5158, 0.4989], ["Si", 0.5193, 0.0658, 0.7594], ["O", 0.4173, 0.8684, 0.5442], ["O", 0.047, 0.8668, 0.8301], ["O", 0.5146, 0.2306, 0.2684], ["Si", 0.9813, 0.3013, 0.6991]]}, "structure_after_r2scan": {"lattice_angstrom": [[11.356, -0.295, 0.229], [-0.295, 11.463, 0.105], [0.229, 0.105, 11.8]], "sites_fractional": [["Si", 0.6759, 0.669, 0.3899], ["O", 0.5622, 0.9103, 0.2987], ["O", 0.0808, 0.4798, 0.3216], ["Si", 0.4076, 0.9948, 0.5589], ["Ho", 0.1066, 0.5816, 0.0257], ["Si", 0.0461, 0.9294, 0.6955], ["O", 0.1497, 0.6118, 0.8401], ["Ho", 0.236, 0.7453, 0.7258], ["Ho", 0.9525, 0.7064, 0.2669], ["O", 0.3245, 0.3538, 0.4129], ["Ho", 0.832, 0.7297, 0.6363], ["O", 0.2008, 0.272, 0.2351], ["O", 0.5307, 0.4655, 0.7284], ["Ho", 0.894, 0.8111, 0.9534], ["Ho", 0.2374, 0.1746, 0.6639], ["Ho", 0.7047, 0.3761, 0.6726], ["O", 0.7568, 0.1214, 0.4796], ["O", 0.7393, 0.1932, 0.0007], ["Ho", 0.023, 0.5378, 0.5155], ["O", 0.6832, 0.5259, 0.4045], ["O", 0.0818, 0.0678, 0.7125], ["O", 0.1217, 0.0277, 0.0597], ["O", 0.3541, 0.6011, 0.6881], ["Si", 0.3178, 0.4512, 0.5141], ["O", 0.9586, 0.1901, 0.0535], ["O", 0.8699, 0.5008, 0.2687], ["Ho", 0.9266, 0.2122, 0.4757], ["O", 0.264, 0.4628, 0.0567], ["O", 0.3487, 0.7833, 0.3073], ["O", 0.3267, 0.4251, 0.8462], ["O", 0.1254, 0.7942, 0.313], ["O", 0.7852, 0.0801, 0.1756], ["O", 0.5707, 0.7319, 0.7265], ["O", 0.6557, 0.6049, 0.0636], ["Si", 0.2442, 0.9861, 0.1075], ["Si", 0.7864, 0.4356, 0.3682], ["O", 0.8007, 0.7275, 0.8254], ["O", 0.4938, 0.4747, 0.9868], ["O", 0.0839, 0.2677, 0.6032], ["O", 0.3033, 0.0742, 0.5105], ["Ho", 0.039, 0.9023, 0.442], ["O", 0.8664, 0.4089, 0.4742], ["O", 0.3243, 0.3771, 0.6376], ["O", 0.2117, 0.5343, 0.5046], ["Si", 0.2339, 0.7635, 0.2298], ["Si", 0.9845, 0.4152, 0.2429], ["O", 0.536, 0.6896, 0.3655], ["O", 0.373, 0.2726, 0.0095], ["Si", 0.4883, 0.7918, 0.2801], ["O", 0.6772, 0.3882, 0.0955], ["Ho", 0.7472, 0.9095, 0.2493], ["O", 0.5944, 0.2797, 0.5296], ["O", 0.7351, 0.4092, 0.8474], ["Ho", 0.8565, 0.3606, 0.9667], ["O", 0.8775, 0.0027, 0.9673], ["O", 0.0453, 0.0895, 0.3988], ["Si", 0.6155, 0.7401, 0.06], ["O", 0.2117, 0.633, 0.1845], ["O", 0.4857, 0.1514, 0.8646], ["O", 0.9872, 0.7133, 0.081], ["O", 0.4081, 0.0487, 0.69], ["O", 0.7089, 0.3281, 0.3203], ["O", 0.57, 0.9451, 0.8123], ["Ho", 0.0613, 0.142, 0.2151], ["O", 0.6312, 0.1307, 0.6831], ["O", 0.0093, 0.6577, 0.683], ["O", 0.024, 0.4488, 0.7016], ["O", 0.371, 0.8129, 0.8253], ["O", 0.2408, 0.0352, 0.235], ["Ho", 0.3155, 0.1681, 0.3373], ["Si", 0.8365, 0.1086, 0.0452], ["Si", 0.5112, 0.812, 0.8231], ["Si", 0.0254, 0.5637, 0.7855], ["O", 0.0058, 0.4316, 0.1079], ["O", 0.9331, 0.9086, 0.6161], ["Ho", 0.6658, 0.5843, 0.8315], ["Si", 0.3608, 0.1543, 0.9371], ["O", 0.7554, 0.7155, 0.2843], ["Ho", 0.4923, 0.6939, 0.5672], ["O", 0.2501, 0.1554, 0.8539], ["Ho", 0.6501, 0.2211, 0.1801], ["O", 0.9497, 0.2836, 0.2889], ["O", 0.7275, 0.8287, 0.077], ["O", 0.9193, 0.8897, 0.3042], ["Ho", 0.2627, 0.4527, 0.2435], ["Si", 0.577, 0.4826, 0.0986], ["O", 0.7551, 0.5556, 0.6643], ["Ho", 0.0539, 0.0918, 0.9018], ["O", 0.532, 0.0478, 0.501], ["O", 0.6858, 0.7317, 0.5094], ["O", 0.8646, 0.2719, 0.6555], ["O", 0.3525, 0.0441, 0.0261], ["O", 0.5613, 0.7488, 0.9358], ["O", 0.9958, 0.2657, 0.8366], ["O", 0.4904, 0.473, 0.2118], ["Si", 0.3908, 0.4713, 0.7282], ["O", 0.9507, 0.5308, 0.9014], ["O", 0.5077, 0.7498, 0.1506], ["O", 0.1518, 0.8739, 0.62], ["Si", 0.3627, 0.4099, 0.9762], ["Si", 0.6328, 0.1445, 0.5409], ["Ho", 0.5286, 0.3816, 0.3817], ["O", 0.9473, 0.6934, 0.4627], ["O", 0.2532, 0.8461, 0.115], ["O", 0.4475, 0.5161, 0.4951], ["Si", 0.5283, 0.0676, 0.7651], ["O", 0.3973, 0.8544, 0.5646], ["O", 0.038, 0.8831, 0.8279], ["O", 0.4884, 0.2228, 0.2803], ["Si", 0.9911, 0.3058, 0.7052]]}, "run_times": ["r²SCAN and HSE06 on the channel's crystal in our DFT code (8 atoms): 26 s on 16 vCPUs (Intel Xeon).", "melt, quench and vibrations of the glass with PET-MAD, 6 runs (110 atoms): 1,459 to 1,512 s each on 4 vCPUs (AMD EPYC).", "r²SCAN relaxation of the glass in our DFT code, 6 runs (110 atoms): 157 to 407 s each on 16 vCPUs (AMD EPYC, Intel Xeon).", "levels of the glass in our DFT code, once with HSE06 and twice with dielectric-dependent PBE0, 6 runs (110 atoms): 217 to 561 s each on 16 vCPUs (AMD EPYC, Intel Xeon).", "melt and quench of the insulator on the channel with PET-MAD, 10 runs (225 atoms): 557 to 1,465 s each on 16 vCPUs (AMD EPYC, Intel Xeon).", "r²SCAN relaxation of the stack in our DFT code, 10 runs (225 atoms): 136 to 339 s each on 16 vCPUs (AMD EPYC, Intel Xeon)."]}